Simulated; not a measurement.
{"formula": "CuAlS2", "space_group": "I-42d", "property": "orbital make-up of the electronic states", "method": {"name": "r²SCAN, with Löwdin's projections of the states", "program": "our DFT code", "known_error": "In our tests on 61 crystals, our DFT code and VASP agreed within 0.05 eV on a centre and 1 point on a share nine times in ten, but another choice of orbitals often changes a share by 10 to 60% of itself, and typically moves a centre by 0.1 eV, or by 0.3 for an early metal's d and 0.7 for a metal's p."}, "notes": ["Our DFT code projects the states on free atoms' orbitals, made orthogonal by Löwdin's method, and our own script averages over energy, so counts and shares are approximate.", "A shell's centre is the mean energy of the middle 80% of its filled states, over all its element's atoms, and its marks are the means around their 10% and 90% points. Its count includes its share of the bonds, so a formally empty shell has one too.", "Energies are from the valence-band top, and states are counted down to −12 eV, or −17 for Al 3p and S 3p. A shell may have gaps between its marks, so its centre is a mean and needn't be a level. Weight in a distant band can pull a mark far out, and the centre too.", "The shares of the highest filled and the lowest empty state are means over any states that are degenerate with them. Those within 0.3 eV can differ, since a flatter band nearby can outweigh that state.", "The remaining notes are on the crystal's structure and ground state.", "r²SCAN puts Cu's and Ag's filled d levels too high, so such a compound's gap is typically 0.6 to 1.1 eV too narrow, and can close."], "caution": "Some of these results are doubtful; see the notes after them.", "structure": {"cell": {"a": 5.294, "c": 10.478}, "sites": [["Cu", "4a", 0, 0, 0], ["Al", "4b", 0, 0, 0.5], ["S", "8d", 0.2568, 0.25, 0.125]], "relaxed_in": "r²SCAN", "starting_structure": "a measured one from the Crystallography Open Database"}, "values": {"filled_shells": {"Cu 3d": {"electrons_per_atom": 9.8, "centre_eV": -1.54, "lower_mark_eV": -3.8, "upper_mark_eV": -0.5}, "Al 3p": {"electrons_per_atom": 1.6, "centre_eV": null, "lower_mark_eV": null, "upper_mark_eV": -2.4}, "S 3p": {"electrons_per_atom": 4.8, "centre_eV": -4.24, "lower_mark_eV": -6.4, "upper_mark_eV": -1.4}}, "shares_within_0.3_eV_of_the_valence_band_top_percent": {"Cu 3d": 58, "S 3p": 36, "Al 3p": 2, "the rest": 4}, "shares_within_0.3_eV_of_the_conduction_band_bottom_percent": {"Al 3p": 47, "S 3p": 5, "Cu 3d": 5, "the rest": 43}, "shares_of_the_highest_filled_state_percent": {"Cu 3d": 55, "S 3p": 42, "the rest": 3}, "shares_of_the_lowest_empty_state_percent": {"Al 3p": 53, "Cu 3d": 5, "S 3p": 5, "the rest": 37}}, "ground_state": {"method": "r²SCAN", "program": "our DFT code", "energy_above_hull_meV_per_atom": 0, "magnetic_order": "none"}, "notes_on_the_results": {"notes": ["Part of Al 3p lies far down, among the s bands, which pull its lower mark down to −14.1 eV, and can pull its centre too, which comes out at −7.56 eV, so neither is given as a value.", "The rest of the states lies in shells that aren't named, such as most elements' outer s, or in no orbital, as between the atoms. At the conduction-band bottom it is so large that the named shells are a poor description. Most metals' empty p shells aren't projected on, so their neighbours' counts and shares take in part of that weight."]}, "run_times": {"this_property": ["Our DFT code, r²SCAN single point with density of states (8 atoms, 6×6×6 k-mesh, 12×12×12 k-mesh for the density of states): 14 s on 16 vCPUs (AMD EPYC)."]}}